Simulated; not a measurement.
{"formula": "V3W3B8", "space_group": "Pmm2", "property": "electric field gradients and quadrupole couplings", "method": {"name": "r²SCAN", "program": "dft", "known_error": "In our tests on 74 crystals, none a known magnet or with a U, 83 quadrupole couplings lay typically 10% from the measured ones, but small ones can be far off, and in four salts with nearly degenerate d orbitals Fe's Mössbauer splittings were mostly 1.6 to 3 times too large."}, "notes": ["The gradients are for atoms at rest. Vzz is the tensor's principal value of largest size. A coupling is the size of eQVzz/h, for the isotope's tabulated quadrupole moment Q (Stone, IAEA, INDC(NDS)-0833, 2021). A site's number counts its element's sites in the structure's order.", "Spin–orbit coupling is left out, which can move the gradients at and beside W. In our tests it moved some heavy elements' by next to nothing, and Bi's in Bi₂Se₃ by over half.", "We haven't compared a gradient at W1, W2 and W3 with measurement, so the known error doesn't cover it.", "The gradients are those of the magnetic state, whose order, uneven filling of the orbitals or slight distortion can give a site a gradient or an asymmetry that the structure's symmetry forbids. Where it makes a site's atoms differ, the largest is given. An NQR line leaves out the hyperfine field of that order, which would split it."], "caution": "Some of these results are doubtful; see the notes after them.", "values": {"sites": {"V1": {"Vzz_1e21_V_per_m2": 0.75, "asymmetry": 0.08, "isotope": "51V", "quadrupole_coupling_size_MHz": 0.948, "highest_NQR_line_MHz": 0.203}, "V2": {"Vzz_1e21_V_per_m2": 1.49, "asymmetry": 0.02, "isotope": "51V", "quadrupole_coupling_size_MHz": 1.87, "highest_NQR_line_MHz": 0.402}, "V3": {"Vzz_1e21_V_per_m2": -1.92, "asymmetry": 0.74, "isotope": "51V", "quadrupole_coupling_size_MHz": 2.42, "highest_NQR_line_MHz": 0.488}, "W1": {"Vzz_1e21_V_per_m2": -6.45, "asymmetry": 0.2}, "W2": {"Vzz_1e21_V_per_m2": 7.29, "asymmetry": 0.55}, "W3": {"Vzz_1e21_V_per_m2": -6.73, "asymmetry": 0.17}, "B1": {"Vzz_1e21_V_per_m2": 0.18, "asymmetry": 0.68, "Vzz_axis": "along c", "isotope": "11B", "quadrupole_coupling_size_MHz": 0.176, "highest_NQR_line_MHz": 0.094}, "B2": {"Vzz_1e21_V_per_m2": 0.32, "asymmetry": 0.29, "Vzz_axis": "along c", "isotope": "11B", "quadrupole_coupling_size_MHz": 0.312, "highest_NQR_line_MHz": 0.158}, "B3": {"Vzz_1e21_V_per_m2": -0.32, "asymmetry": 0.55, "Vzz_axis": "along c (towards a neighbouring B)", "isotope": "11B", "quadrupole_coupling_size_MHz": 0.312, "highest_NQR_line_MHz": 0.163}, "B4": {"Vzz_1e21_V_per_m2": -0.38, "asymmetry": 0.08, "Vzz_axis": "along c (towards a neighbouring B)", "isotope": "11B", "quadrupole_coupling_size_MHz": 0.371, "highest_NQR_line_MHz": 0.186}, "B5": {"Vzz_1e21_V_per_m2": -0.29, "asymmetry": 0.82, "Vzz_axis": "along c (towards a neighbouring B)", "isotope": "11B", "quadrupole_coupling_size_MHz": 0.289, "highest_NQR_line_MHz": 0.16}, "B6": {"Vzz_1e21_V_per_m2": -0.27, "asymmetry": 0.55, "Vzz_axis": "along c (towards a neighbouring B)", "isotope": "11B", "quadrupole_coupling_size_MHz": 0.268, "highest_NQR_line_MHz": 0.141}, "B7": {"Vzz_1e21_V_per_m2": 0.31, "asymmetry": 0.38, "Vzz_axis": "along c", "isotope": "11B", "quadrupole_coupling_size_MHz": 0.308, "highest_NQR_line_MHz": 0.158}, "B8": {"Vzz_1e21_V_per_m2": -0.15, "asymmetry": 0.05, "Vzz_axis": "along a", "isotope": "11B", "quadrupole_coupling_size_MHz": 0.143, "highest_NQR_line_MHz": 0.071}}}, "structure": {"cell": {"a": 3.032, "b": 3.098, "c": 13.535}, "sites": [["V", "1a", 0, 0, 0], ["V", "1b", 0, 0.5, 0.3127], ["V", "1c", 0.5, 0, 0.8184], ["W", "1a", 0, 0, 0.6319], ["W", "1d", 0.5, 0.5, 0.1245], ["W", "1d", 0.5, 0.5, 0.5002], ["B", "1a", 0, 0, 0.1787], ["B", "1a", 0, 0, 0.445], ["B", "1b", 0, 0.5, 0.7564], ["B", "1b", 0, 0.5, 0.8831], ["B", "1c", 0.5, 0, 0.2491], ["B", "1c", 0.5, 0, 0.3756], ["B", "1d", 0.5, 0.5, 0.687], ["B", "1d", 0.5, 0.5, 0.951]], "relaxed_in": "r²SCAN", "starting_structure": "a calculated one, made by putting other elements into a structure from the Materials Project or the Crystallography Open Database and relaxing it with the learned potential PET-OMat"}, "ground_state": {"method": "r²SCAN", "program": "dft", "energy_above_hull_meV_per_atom": 22, "magnetic_order": "antiferromagnetic", "kind_of_order_is_decided_in_this_method": false}, "notes_on_the_results": {"notes": ["By Löwdin's projections, B2's p orbital along the axis of Vzz holds 0.89 electrons, and the two across it 0.90 each on average; B3's p orbital along the axis of Vzz holds 0.89 electrons, and the two across it 0.89 each on average; B4's p orbital along the axis of Vzz holds 0.90 electrons, and the two across it 0.90 each on average. These counts move charge from anions to cations, so they compare only between sites with like neighbours, and to about 0.03 electron. In our tests an imbalance of under 0.2 electron followed the gradient poorly.", "At V1, V2, V3, W1, W2 and W3, a coarser mesh of k-points may change the gradient by up to a quarter, or by 0.04 × 10²¹ V/m² where it is small.", "Where the asymmetry is near 1, Vzz's sign and axis say little.", "The remaining notes are on the crystal's structure and ground state.", "The magnetic order is undecided, since the lowest states are too close to rank with confidence. Only some starts reach its moments, and DFT often gives such a metal moments that the real one lacks, so this one's may not be real."]}, "run_times": {"this_property": ["r²SCAN single point with electric field gradients, 2 runs (28 atoms, spin-polarised): 37 s (196 k-points) and 80 s (432 k-points) on 16 vCPUs (AMD EPYC).", "r²SCAN single point (28 atoms, 384 k-points, spin-polarised): 97 s on 16 vCPUs (AMD EPYC).", "Together these used 57 vCPU-minutes."]}}